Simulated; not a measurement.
{"fragment": "cyclo[CCCH(O)CHCHCH]", "formula": "C6H4O", "face": "Rh(211)", "about": "Part of a network of reactions for the thermal atomic layer deposition of Rh on itself. The slab was cut from the crystal at rev-vdW-DF2's lattice (a = 3.811 Å), and is 8.4 Å thick, with its lowest 50% of atoms held. It has (111) terraces three atoms wide, between (100) steps. In rev-vdW-DF2's tests of this slab with Cl, CO and an adatom, a finer k-mesh than the energies' moved an energy of adsorption by up to 0.02 eV (1.3%), a wider cell (where the site was the same) by 0.006 eV (0.4%), and more held layers by 0.03 eV (1.7%), where the percentages are of those energies' mean size. The clean slab has no moment in rev-vdW-DF2, but r²SCAN+rVV10 has a magnetic state that is 2 meV an atom lower, which isn't used.", "method": "Plane-wave PAW DFT. rev-vdW-DF2 made the structures and vibrations, from starts that learned potentials proposed, and r²SCAN+rVV10, optB88-vdW and RPBE are single points on those structures. optB88-vdW is close kin to rev-vdW-DF2, so their agreement shows little, and RPBE has no dispersion, so it binds large fragments too weakly. A star marks what is adsorbed. Each fragment is alone in its cell on a clean face, where a film that grows is crowded and rough. Energies are electronic, with no zero-point energy unless they say so. The slab is Rh72, with its lowest 36 atoms held, in a cell of 1.07 nm² by 25 Å, with a dipole correction. Its k-mesh is 2×2 shifted for structures and 3×3 for energies, which are extrapolated from a Gaussian smearing of 0.2 eV. Each energy had a search for lower electronic states. rev-vdW-DF2's also tested for a magnet, and the other methods have spin only where it found one. Free molecules and solids were relaxed in rev-vdW-DF2 too, in cells and meshes of their own, and each method has one cutoff for them and the slab. Atoms count as bonded within 1.22 times the sum of their covalent radii plus 0.1 Å, and hollows of different stacking aren't told apart. Wavenumbers are with the slab held still, so by the reduced mass the stretch of a bond to one of its atoms is too low, by up to about half where that atom is much the lighter.", "search": "The learned potential PET-MAD relaxed 112 starts, which were made by docking it at random sites. It then tried 96 changes to the lowest. Another learned potential relaxed 144 more starts. DFT relaxed 3 of the proposed structures.", "known_errors": ["Against 9 binding energies of H, O and small molecules on Ru, Rh and Ir, derived from measurements, the mean absolute error was 0.33 eV (29% of the mean size) in rev-vdW-DF2, 0.49 (43%) in r²SCAN+rVV10, 0.33 (29%) in optB88-vdW and 0.29 (25%) in RPBE. In rev-vdW-DF2, all of them were too strong. RPBE's error is mostly that of NH₃ and two alkanes, which it binds too weakly or not at all. In rev-vdW-DF2, 7 differences between them of over 0.2 eV (0.61 on average) were 25% off, and 100% had the right sign. So rev-vdW-DF2 missed our pass mark (0.2 eV and 25%, with differences under 50% off and 85% right in sign). Trends between faces are barely tested. No measured case had a halogen, a precursor or a large ligand, or was on Mo or a compound.", "A random 75 early fragments were searched again, about three times as hard and from another seed. In rev-vdW-DF2 that found a state over 0.1 eV lower (3% of a mean formation energy) in 6 of them, by at most 0.8 eV. The larger ones among them had had about 50 to 65 starts on PET-MAD, where later ones have 112."], "first_starts_that_became_something_else_on_PET-MAD": {"cyclo[C(O)CCCHCHCH]* + H*": 26, "[C]1[C][CH]2[O][CH]2[CH][CH]1*": 4, "CHCHCHCCCHO*": 3, "cyclo[CCCH(O)CCHCH]* + H*": 3, "others": 9}, "formation_energy_eV": {"reaction": "H2O(g) + 6 CH4(g) → cyclo[CCCH(O)CHCHCH]* + 11 H2(g)", "rev-vdW-DF2": 6.07, "r²SCAN+rVV10": 6.64, "optB88-vdW": 6.2, "RPBE": 8.9, "range": "2.83 eV, 41% of their mean size (0.57 eV without RPBE)", "signs": "agree"}, "in_rev-vdW-DF2": {"bonded": "O to 2 Rh; C to 2 Rh (×2); C to 1 Rh (×3)", "bonds_to_the_slab_Å": {"O1–Rh(s)": [2.06, 2.18], "C4–Rh(s)": [2.04, 2.11], "C5–Rh(s)": [2.0, 2.18], "C6–Rh(s)": [2.29], "C8–Rh(s)": [2.29], "C10–Rh(s)": [2.12]}, "own_bonds_Å": {"O1–C2": 1.44, "C2–C4": 1.5, "C4–C5": 1.42, "C5–C6": 1.48, "C6–C8": 1.45, "C2–C10": 1.53, "C8–C10": 1.44}, "bader_charge_e": -0.89, "bader_charges_e": {"O1": -0.91, "C2": 0.49, "C4": -0.2, "C5": -0.2, "C6": -0.08, "C8": -0.1, "C10": -0.1}, "work_function_eV": {"clean": 5.15, "with_it": 4.54}, "d_band_centre_of_the_bonded_atoms_when_clean_eV": -1.75, "largest_move_of_a_slab_atom_Å": 0.2, "wavenumbers_cm-1": "125 209 231 281 320 342 377 427 476 500 524 589 666 714 804 813 874 903 932 945 961 1055 1114 1205 1222 1267 1274 1329 1367 2848 3020 3022 3058", "poses_and_their_eV_above_it_on_the_structures_mesh": [["O to 2 Rh; C to 2 Rh (×2); C to 1 Rh (×3)", 0.0], ["O to 2 Rh; C to 2 Rh; C to 3 Rh; C to 1 Rh (×3)", 0.22], ["O to 1 Rh; C to 2 Rh (×2); C to 1 Rh (×3)", 0.46]], "structure_Å": "O1 0.00 0.00 0.83; C2 -0.76 1.05 1.46; H3 -0.18 1.33 2.37; C4 -0.88 2.24 0.55; C5 -2.04 3.06 0.51; C6 -3.28 2.74 1.26; H7 -3.82 3.58 1.73; C8 -3.27 1.45 1.92; H9 -4.06 1.23 2.64; C10 -2.15 0.55 1.85; H11 -2.14 -0.28 2.56; Rh(s) 0.39 0.28 -1.30; Rh(s) -1.11 -1.54 0.01; Rh(s) -1.75 1.96 -1.35; Rh(s) 0.69 2.85 -0.60; Rh(s) -1.46 4.59 -0.64; Rh(s) -5.09 2.04 0.06; Rh(s) -3.20 0.11 0.07"}, "run_times": ["a search for a fragment's poses with the learned potential PET-MAD (83 atoms): 1,034 s on 16 vCPUs (Intel Xeon).", "relaxations with a learned potential, and not DFT (83 atoms): 21 s on one shared H100.", "rev-vdW-DF2 relaxation of a slab, 4 runs (72 to 83 atoms): 34 to 202 s each on 16 vCPUs (AMD EPYC, Intel Xeon).", "rev-vdW-DF2 single point on a slab, with a search for lower electronic states, 3 runs (72 to 83 atoms): 25 to 982 s each on 16 vCPUs (AMD EPYC, Intel Xeon).", "r²SCAN+rVV10 single point on a slab, with a search for lower electronic states, 2 runs (72 to 83 atoms): 122 to 171 s each on 16 vCPUs (AMD EPYC).", "optB88-vdW single point on a slab, with a search for lower electronic states, 2 runs (72 to 83 atoms): 38 to 72 s each on 16 vCPUs (AMD EPYC).", "RPBE single point on a slab, with a search for lower electronic states, 2 runs (72 to 83 atoms): 29 to 41 s each on 16 vCPUs (AMD EPYC).", "rev-vdW-DF2 force constants of an adsorbate by finite differences in the DFT code, 2 runs (83 atoms): 784 to 2,792 s each on 16 vCPUs (Intel Xeon)."]}